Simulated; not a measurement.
{"formula": "Sc3ZrP4", "space_group": "Cmmm", "property": "Bader charges", "method": {"name": "r²SCAN, with Bader's analysis of the density", "program": "our DFT code", "known_error": "In our tests on over 100 crystals, our DFT code's and VASP's mean charges of an element differed by 0.01 e in the median, and by about 0.3 e at most, in perchlorates, where our DFT code's match a calculation with all the electrons."}, "notes": ["A Bader charge is not an oxidation state: in a salt it's usually smaller, and in an alloy it also counts how the atoms share the space.", "Our own script averages the atoms' charges, and gives any maximum of the density on a bond between two like atoms of a non-metal or metalloid to those atoms.", "Electrons between the atoms, as in an electride, count as an atom's unless the density has a maximum there."], "values": {"mean_charges_e": {"Sc": 1.69, "Zr": 1.85, "P": -1.73}, "mean_basin_volumes_Å3": {"Sc": 10.5, "Zr": 13.4, "P": 26.1}}, "structure": {"cell": {"a": 7.508, "b": 10.605, "c": 3.749}, "sites": [["Sc", "2a", 0, 0, 0], ["Sc", "4f", 0.25, 0.25, 0.5], ["Zr", "2b", 0.5, 0, 0], ["P", "4h", 0.2498, 0, 0.5], ["P", "4i", 0, 0.2501, 0]], "relaxed_in": "r²SCAN", "starting_structure": "a calculated one from the Alexandria database"}, "ground_state": {"method": "r²SCAN", "program": "our DFT code", "energy_above_hull_meV_per_atom": 0, "magnetic_order": "none"}, "run_times": {"this_property": ["Our DFT code, r²SCAN single point with Bader charges (8 atoms, 600 k-points): 23 s on 4 vCPUs (AMD EPYC)."]}}